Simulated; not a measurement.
{"formula": "AgSb5O13", "space_group": "Cmcm", "property": "refractive index and optical absorption", "method": {"name": "r²SCAN by independent particles, moved to HSE06's gap, without excitons, local fields, phonons or spin–orbit coupling", "program": "dft", "known_error": "In our tests on 54 crystals with direct gaps over 1.2 eV, it missed the refractive index measured below the gap by 3% on average, while Abbe numbers were about a quarter too high, and absorption near the edge was often only half the measured."}, "notes": ["The onsets share the error of HSE06's gap. In our tests on 80 compounds of Cu or Ag, HSE06 missed the measured gap by 0.35 eV on average, and was usually too narrow.", "The remaining notes are on the crystal's structure and ground state.", "r²SCAN puts Cu's and Ag's filled d levels too high, so such a compound's gap is typically 0.8 to 1.5 eV too narrow, and can close.", "With spin–orbit coupling a gap in r²SCAN is usually too narrow, so it needn't be nearer the real one than the gap without."], "caution": "Some of these results are doubtful; see the notes after them.", "structure": {"cell": {"a": 6.605, "b": 8.915, "c": 16.584}, "sites": [["Ag", "4c", 0, 0.1311, 0.25], ["Sb", "4a", 0, 0, 0], ["Sb", "8f", 0, 0.232, 0.6395], ["Sb", "8f", 0, 0.3853, 0.0794], ["O", "4c", 0, 0.8266, 0.25], ["O", "8e", 0.3105, 0, 0], ["O", "8f", 0, 0.0138, 0.6148], ["O", "8f", 0, 0.2261, 0.5103], ["O", "8f", 0, 0.4466, 0.6526], ["O", "16h", 0.2023, 0.27, 0.1352]], "relaxed_in": "r²SCAN", "starting_structure": "a guess, made by putting other elements into another crystal's structure, and relaxing or resizing it with learned potentials"}, "values": {"refractive_index_at_long_wavelengths": 1.94, "electronic_permittivity": 3.78, "refractive_index_at_589_nm": 2.0, "refractive_index_at_589_nm_by_polarisation": {"along a": 1.96, "along b": 2.02, "along c": 2.02}, "birefringence_at_long_wavelengths": 0.059, "birefringence_at_589_nm": 0.067, "abbe_number": null, "onset_of_direct_absorption_at_1_per_μm_eV": 2.82, "onset_above_band_gap_eV": 0.67, "onset_of_direct_absorption_at_10_per_μm_eV": 4.41, "direct_absorption_at_589_nm_per_μm": 0, "efficiency_of_an_ideal_solar_cell_0.5_μm_thick_by_direct_absorption_percent": 7.4}, "ground_state": {"method": "r²SCAN", "program": "dft", "energy_above_hull_meV_per_atom": 0, "magnetic_order": "none"}, "notes_on_the_results": {"notes": ["Every transition is moved up by 1.18 eV, which makes the least direct gap 2.17 eV, as in HSE06. The band gap in HSE06 is 2.14 eV, and without phonons nothing is absorbed between the two.", "The transition across r²SCAN's least direct gap, at Γ, is forbidden or nearly so: its Kane energy 2|p|²/m is under 0.01 eV. The first transition at that point whose mean Kane energy is 1 eV or more lies 1.50 eV higher.", "Direct absorption that is under 1 per μm, but can still matter in a thick piece, begins at the least direct gap of 2.17 eV.", "Some polarisation reaches 1 per μm at 2.65 eV, and at 3.17 eV all of them do, a spread of 0.52 eV. By axis, it is first reached at 3.17 eV along a, 2.65 eV along b and 2.96 eV along c.", "The mean index rises by 0.0590 from 656 to 486 nm, for an Abbe number of 17.0, which doesn't count, since the crystal absorbs at or near those wavelengths.", "Sunlight (AM1.5G) offers 11.6 mA/cm² above the band gap of 2.14 eV, of which a film 500 nm thick on a mirror, with no reflection at its front, absorbs 4.4. With only the radiative loss of a perfect absorber with that gap, a film's efficiency would be 7.4%. That is as uncertain as the absorption near the edge.", "The shift exceeds the gap that it corrects, so the strength of the absorption near the edge is uncertain. If p, d or f levels of Sb form a band edge, spin–orbit coupling mixes them, which can brighten a weak or forbidden transition, though not one that parity forbids, and can shrink the spread between polarisations.", "Spin–orbit coupling, which is left out, narrows the least direct gap by 0.10 eV, and may move the onsets by as much. The absorption at 589 nm could then be much stronger.", "The remaining notes are on the crystal's structure and ground state.", "The ground state's band edges weren't searched for again with spin–orbit coupling, so its gap with that may be too wide."]}, "run_times": {"this_property": ["HSE06 single point with band energies (38 atoms, 30 k-points, bands at 5 k-points): 41 s on 32 vCPUs (AMD EPYC).", "r²SCAN single point with independent-particle optics (38 atoms, 96 k-points, 48-point k-mesh for the optics, 280 bands, k·p interpolation between the k-points): 62 s on 16 vCPUs (AMD EPYC).", "r²SCAN single point with independent-particle optics (38 atoms, 96 k-points, 1 k-point for the optics, 48 empty bands): 23 s on 16 vCPUs (AMD EPYC).", "Together these used 45 vCPU-minutes."]}}